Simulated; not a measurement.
{"formula": "GeSbF5", "space_group": "P1", "property": "large polarons", "method": {"name": "r²SCAN+rVV10, by Fröhlich's model and Feynman's solution of it, from the band masses, the Born charges and the vibrations at Γ, with the response to a field in r²SCAN", "program": "dft", "known_error": "In our tests on six simple semiconductors and halides, the electrons' coupling lay within 20% of the value that follows from measurements in five (listed by Devreese, arXiv:cond-mat/0004497) and was half of it in CuCl (whose measured phonon we took from memory), and holes, edges of d or f bands and compounds of Pb, Bi or Po weren't tested."}, "notes": ["Spin–orbit coupling is left out. Where an edge is made of the levels of Sb, other than s levels, it can change that carrier's mass severalfold, and the other values change with the mass.", "Masses are in electron masses, at the polar phonons' energy from each band edge, and α is the Fröhlich coupling. The model leaves out short-range forces, which can trap a carrier whatever its α.", "Here k is in the reciprocal vectors of the cell that is given.", "The remaining notes are on the crystal's structure and ground state.", "The gap of a halide in r²SCAN+rVV10 is typically 25 to 35% too narrow, by our tests.", "With spin–orbit coupling a gap in r²SCAN+rVV10 is usually too narrow, so it needn't be nearer the real one than the gap without."], "caution": "Some of these results are doubtful; see the notes after them.", "structure": {"cell": {"a": 6.023, "b": 7.17, "c": 6.193, "alpha": 108.65, "beta": 95.47, "gamma": 114.74}, "sites": [["Ge", "1a", 0, 0, 0], ["Ge", "1a", 0.4404, 0.9417, 0.5485], ["Sb", "1a", 0.1802, 0.4368, 0.7548], ["Sb", "1a", 0.7216, 0.5239, 0.2638], ["F", "1a", 0.0807, 0.7967, 0.8109], ["F", "1a", 0.0995, 0.7778, 0.3207], ["F", "1a", 0.2881, 0.2669, 0.5216], ["F", "1a", 0.3529, 0.2298, 0.067], ["F", "1a", 0.3788, 0.6653, 0.6039], ["F", "1a", 0.5446, 0.8236, 0.2991], ["F", "1a", 0.6603, 0.5635, -0.0304], ["F", "1a", 0.8514, 0.3367, 0.0856], ["F", "1a", 0.875, 0.3357, 0.5156], ["F", "1a", 0.953, 0.0806, 0.7327]], "relaxed_in": "r²SCAN+rVV10", "starting_structure": "a calculated one from the Alexandria database"}, "values": {"electron_frohlich_coupling": null, "electron_polaron_binding_meV": null, "electron_polaron_mass_m_e": null, "hole_frohlich_coupling": 10.3, "hole_polaron_binding_meV": null, "hole_polaron_mass_m_e": null, "mean_longitudinal_polar_phonon_meV": 46}, "ground_state": {"method": "r²SCAN+rVV10", "program": "dft", "energy_above_hull_meV_per_atom": 35, "magnetic_order": "none"}, "notes_on_the_results": {"notes": ["ε∞ is 2.81 and ε₀ is 12.4, and 1/ε∞ − 1/ε₀, as a mean over directions, is 0.267. The longitudinal polar modes that screen most lie between 26 and 74 meV.", "Electrons, at the zone-boundary point k = (0, 0.5, 0): the conductivity mass is 1.2, and α uses ⟨√m⟩² = 2.2. Summed over the polar modes, α is 6.83, and with a mean phonon of 45 meV the length √(ħ/2mω) is 6.2 Å. The polaron is bound by 356 meV, and its mass is 22. By direction and band, the masses run from about 1.0 to 22 or more, so one mass stands for them only roughly. The polaron's binding and mass are unsure, since so strongly coupled a carrier may well trap itself and hop, which a large polaron's model doesn't describe. None of these numbers for the electrons counts as a value, since their band is so far from a parabola that the fitted conductivity mass may be far too light, and since in r²SCAN+rVV10 another valley at a point near k = (0.22, 0.36, −0.34), or a flat stretch of the band, lies within 0.05 eV of their edge, and the model leaves that out.", "Holes, at the zone-boundary point k = (0, 0.5, 0): the conductivity mass is 4.5, and α uses ⟨√m⟩² = 4.7. Summed over the polar modes, α is 10.27, and with a mean phonon of 46 meV the length √(ħ/2mω) is 4.2 Å. The polaron is bound by 642 meV, and its mass is 800. The polaron's binding and mass count as no value, since so strongly coupled a carrier may well trap itself and hop, which a large polaron's model doesn't describe.", "The remaining notes are on the crystal's structure and ground state.", "The crystal's relaxation moved far from the starting structure."]}, "run_times": {"this_property": ["r²SCAN+rVV10 finite-difference Γ-point phonons with their ground state (14 atoms, 48 k-points): 3.0 min on 16 vCPUs (AMD EPYC).", "r²SCAN DFPT permittivity and Born charges with their ground state (14 atoms, 48 k-points, further k-points of its own for the field's response): 14 s on 16 vCPUs (AMD EPYC).", "r²SCAN+rVV10 single point with band energies, 4 runs (14 atoms, 48 k-points): from 7 s (bands at 16 k-points) to 14 s (bands at 189 k-points) on 16 vCPUs (AMD EPYC), summing to 38 s.", "Together these used 61 vCPU-minutes."]}}